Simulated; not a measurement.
{"step": "CH2C(CH)CH2* → CH2CCH* + CH2*", "face": "HfN(100)", "about": "Part of a network of reactions for the thermal atomic layer deposition of HfN on itself. The slab was cut from the crystal at rev-vdW-DF2's lattice (a = 4.529 Å), and is 6.9 Å thick, with its lowest 50% of atoms held and Hf and N outermost. In rev-vdW-DF2 it had the lowest surface energy of 6 endings with the film's own formula, of 6 low-index faces that aren't polar, each in its smallest cell. In rev-vdW-DF2's tests of this slab with Cl, CO and an adatom, a finer k-mesh than the energies' moved an energy of adsorption by up to 0.02 eV (1.1%), a wider cell (where the site was the same) by 0.01 eV (0.6%), and more held layers by 0.07 eV (3.0%), where the percentages are of those energies' mean size. Its low work function can bring the program's warning of density in the vacuum, but 7.5 Å more vacuum moved the energies of NH₃, NH₂ and Br by at most 0.001 eV (0.1% of their binding). Vibrations are taken on a rigid slab, so by the reduced mass the stretch of a bond to one of its N, other than H's, can be a quarter or more too low.", "method": "Plane-wave PAW DFT in our DFT code. rev-vdW-DF2 made the structures and vibrations, from starts that learned potentials proposed, and r²SCAN+rVV10, optB88-vdW and RPBE are single points on those structures. optB88-vdW is close kin to rev-vdW-DF2, so their agreement shows little, and RPBE has no dispersion, so it binds large fragments too weakly. A star marks what is adsorbed. Each fragment is alone in its cell on a clean face, where a film that grows is crowded and rough. Energies are electronic, with no zero-point energy unless they say so. The slab is Hf40N40, with its lowest 40 atoms held, in a cell of 1.03 nm² by 22.5 Å, with a dipole correction. Its k-mesh is 2×2 shifted for structures and 3×3 for energies, which are extrapolated from a Gaussian smearing of 0.2 eV. Each energy had a search for lower electronic states. rev-vdW-DF2's also tested for a magnet, and the other methods have spin only where it found one. Wavenumbers are with the slab held still, so by the reduced mass the stretch of a bond to one of its atoms is too low, by up to about half where that atom is much the lighter. Reactants and products are each at their lowest found, and apart, from runs that aren't among those timed here. Atoms count as bonded within 1.22 times the sum of their covalent radii plus 0.1 Å, and hollows of different stacking aren't told apart.", "search": "The learned potential PET-MAD began 18 scans and 40 guesses with the bonds half made, and refined the lowest, which it also tried at 24 other places. Another learned potential climbed from 32 copies of the lowest tops. DFT tried 3 of the lowest paths, and a lower one may exist. Moves between sites and conformers are taken to be faster than the step. One calculator jumped between all these structures, which is the likely cause of any warning on its trajectory's energy.", "known_errors": ["Against 15 barriers of small molecules on Ru, Rh, Ir and NiAl, derived from measurements (three are those of functionals that match molecular beams, one of them RPBE), the mean absolute error was 0.41 eV (46% of the mean size) in rev-vdW-DF2, 0.50 (55%) in r²SCAN+rVV10, 0.35 (39%) in optB88-vdW and 0.16 (18%) in RPBE. On average rev-vdW-DF2 put the 7 from the gas 0.56 eV (77%) too low, the 5 splittings on the surface 0.29 eV (31%) too low and the 3 recombinations 0.28 eV (22%) too high. In rev-vdW-DF2, 29 differences between them of over 0.2 eV (0.87 on average) were 58% off, and 86% had the right sign. So rev-vdW-DF2 missed our pass mark (0.2 eV and 25%, with differences under 50% off and 85% right in sign). RPBE met it. Trends between faces are barely tested. No measured case had a halogen, a precursor or a large ligand, or was on Mo or a silicide.", "A random 162 steps were searched again on PET-MAD alone, about three times as hard and from another seed. In rev-vdW-DF2 its top was over 0.1 eV lower (about 14% of a typical barrier) in 24, and that much higher in 11. Only 10 of the lower ones were converged saddles that lead to the products, and those were at most 0.5 eV lower.", "As a test of the program alone, VASP made r²SCAN+rVV10 single points on the same structures for 1099 steps of smaller fragments without spin. Its barriers differed from our DFT code's by a mean 0.004 eV (0.6% of their mean size), and by at most 0.03."], "outcome": "The top is a saddle that was converged on DFT's forces, with a negative curvature along its mode. DFT relaxations from its two sides gave the structures before and after it. Those could stop at 0.05 eV/Å, so either may be a shelf and no true minimum.", "top_above_the_reactants_eV": {"rev-vdW-DF2": 1.67, "r²SCAN+rVV10": 1.72, "optB88-vdW": 1.65, "RPBE": 1.72, "range": "0.07 eV, 4% of their mean size (0.07 eV without RPBE)"}, "reaction_energy_eV": {"rev-vdW-DF2": 0.79, "r²SCAN+rVV10": 0.79, "optB88-vdW": 0.73, "RPBE": 0.6, "range": "0.19 eV, 26% of their mean size (0.06 eV without RPBE)", "signs": "agree"}, "rates": {"about": "By transition-state theory, at kT/h over the highest in free energy of the top and the two sides, with no tunnelling, diffusion or count of equivalent paths. Where two fragments meet, a constant is per site, and is to be multiplied by both coverages. The adsorbate's atoms vibrate harmonically on a rigid slab, with imaginary modes and those under 50 cm⁻¹ raised to that, which understates the entropy of what is loosely bound.", "°C": [200, 300, 400], "forward": {"rev-vdW-DF2_zero_point_change_to_the_top_eV": -0.09, "rev-vdW-DF2_prefactor_over_the_top_at_300_°C_per_s": "9.5e+12", "log10_rate_constant_per_s": {"rev-vdW-DF2": [-3.9, -0.9, 1.2], "r²SCAN+rVV10": [-4.5, -1.3, 0.9], "optB88-vdW": [-3.7, -0.7, 1.4], "RPBE": [-4.4, -1.3, 0.9], "range": [0.8, 0.6, 0.5], "range_without_RPBE": [0.8, 0.6, 0.5]}}, "backward": {"rev-vdW-DF2_zero_point_change_to_the_top_eV": 0.0, "rev-vdW-DF2_prefactor_over_the_top_at_300_°C_per_s": "1.1e+12", "log10_rate_constant_per_s": {"rev-vdW-DF2": [2.7, 4.3, 5.4], "r²SCAN+rVV10": [2.1, 3.8, 5.0], "optB88-vdW": [2.2, 3.9, 5.1], "RPBE": [0.1, 2.2, 3.6], "range": [2.6, 2.1, 1.8], "range_without_RPBE": [0.6, 0.5, 0.4]}}}, "in_rev-vdW-DF2": {"apart": {"CH2C(CH)CH2*": "C to 2 Hf; C to 1 Hf (×2)", "CH2*": "C to 2 Hf", "CH2CCH*": "C to 1 Hf (×2)"}, "along_the_path": {"before": {"eV_against_the_top_on_the_structures_mesh": -1.61, "parting_C3–C4_Å": 1.44, "bonded": "C to 2 Hf; C to 1 Hf (×3)"}, "top": {"eV_against_the_top_on_the_structures_mesh": 0.0, "parting_C3–C4_Å": 2.24, "bonded": "C to 2 Hf (×2); C to 1 Hf (×2)"}, "after": {"eV_against_the_top_on_the_structures_mesh": -0.47, "parting_C3–C4_Å": 3.02, "bonded": "C to 2 Hf (×3); C to 1 Hf"}}, "at_the_top": {"bonds_to_the_slab_Å": {"C1–Hf(s)": [2.39, 2.41], "C3–Hf(s)": [2.34], "C4–Hf(s)": [2.4, 2.4], "C7–Hf(s)": [2.49]}, "own_bonds_Å": {"C1–H2": 1.11, "C1–C3": 1.39, "C4–H5": 1.1, "C4–H6": 1.11, "C3–C7": 1.41, "C7–H8": 1.1, "C7–H9": 1.1}, "bader_charge_e": -1.79, "bader_charges_e": {"C1": -0.56, "H2": 0.01, "C3": -0.27, "C4": -0.67, "H5": -0.01, "H6": -0.03, "C7": -0.28, "H8": 0.01, "H9": 0.0}, "work_function_eV": {"clean": 2.87, "with_it": 3.44}, "d_band_centre_of_the_bonded_atoms_when_clean_eV": 1.44, "largest_move_of_a_slab_atom_Å": 0.31, "wavenumbers_cm-1": "363i 162 174 214 282 315 350 392 456 499 520 579 651 741 770 806 918 992 1038 1304 1377 1469 2901 2928 2970 3015 3038", "structure_Å": "C1 0.00 0.00 1.96; H2 0.43 -0.88 2.46; C3 0.75 1.15 2.15; C4 2.97 0.87 1.98; H5 3.02 1.75 2.64; H6 3.08 -0.03 2.62; C7 0.53 2.51 2.40; H8 -0.32 2.77 3.04; H9 1.41 3.15 2.57; Hf(s) 1.56 0.26 0.14; Hf(s) -1.39 -0.67 0.13; Hf(s) 4.43 1.24 0.11; Hf(s) 0.49 3.25 0.02"}}, "run_times": ["a search for a fragment's poses with the learned potential PET-MAD (89 atoms): 349 s on 16 vCPUs (AMD EPYC).", "a search for a step's saddles with the learned potential PET-MAD (89 atoms): 903 s on 16 vCPUs (AMD EPYC).", "rev-vdW-DF2 search for a saddle and its ends in our DFT code, with the learned potential PET-MAD choosing the steps (89 atoms): 1,634 s on 16 vCPUs (Intel Xeon).", "rev-vdW-DF2 relaxation of a slab in our DFT code (80 atoms): 41 s on 16 vCPUs (AMD EPYC).", "rev-vdW-DF2 single point on a slab in our DFT code, with a search for lower electronic states, 3 runs (80 to 89 atoms): 29 to 509 s each on 16 vCPUs (AMD EPYC).", "r²SCAN+rVV10 single point on a slab in our DFT code, with a search for lower electronic states, 2 runs (80 to 89 atoms): 399 to 498 s each on 16 vCPUs (Intel Xeon).", "optB88-vdW single point on a slab in our DFT code, with a search for lower electronic states, 2 runs (80 to 89 atoms): 63 to 164 s each on 16 vCPUs (AMD EPYC, Intel Xeon).", "RPBE single point on a slab in our DFT code, with a search for lower electronic states, 2 runs (80 to 89 atoms): 51 to 91 s each on 16 vCPUs (AMD EPYC).", "searches for saddles and their ends with a learned potential, and not DFT (89 atoms): 21 s on one shared H100.", "rev-vdW-DF2 force constants of an adsorbate by finite differences in our DFT code, 2 runs (89 atoms): 539 to 628 s each on 16 vCPUs (AMD EPYC, Intel Xeon)."]}